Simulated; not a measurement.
{"material": "F-43m BN(110) on Fm-3m Ni(110)", "what": "A dielectric film's permittivity, and the inverse capacitance of its ideal interface, calculated in r²SCAN+rVV10", "check_against_measurements": "The interface capacitance from this method failed its check against measurements, so it is only an ideal, abrupt interface's and shouldn't be taken for a real device's. On six measured capacitors it did worse than guessing, being about 60 m²/F too low for two of amorphous Al₂O₃, for which sapphire stood in, and from 7 too low to 9 too high for the others. The permittivities were far better than guessing, but also missed the bars that were set beforehand: the static one through a few crystals with soft modes, and the electronic one narrowly.", "cell": {"method": "Both lattices are from r²SCAN+rVV10 in VASP, and the electrode is strained to fit the film. This is the pair's smallest fit, whose faces needn't be those that would grow. The learned potential PET-MAD, with D3's dispersion, relaxed 32 placings and chose the endings and how the two lie. The potential has no spin, so it held the electrode rigid, with stand-ins for any Fe or Co. r²SCAN+rVV10 in our DFT code then relaxed the stack to 0.01 eV/Å, within any symmetry that it nearly had, and with the electrode's last 3 Å held where that potential left it. In DFT the electrode started as a ferromagnet. It wasn't searched for unstable modes, and nothing tests whether the two would react.", "film": {"bulk_lattice_lengths_A": [3.611, 3.611, 3.611], "atoms": 34, "thickness_between_outer_atoms_A": 20.4, "plane_at_the_interface_before_relaxing": "1 B and 1 N"}, "electrode": {"bulk_lattice_lengths_A": [3.469, 3.469, 3.469], "atoms": 8, "thickness_between_outer_atoms_A": 8.3, "plane_at_the_interface_before_relaxing": "1 Ni", "strain_in_the_plane": "+4.1% and +4.1%"}, "shortest_distance_across": "1.96 Å, from the electrode's Ni to the film's N"}, "definitions": "The permittivity is along the film's normal. For a film of thickness t, 1/C per area is t/(ε ε₀) plus this one interface's inverse capacitance, and a capacitor's other interface adds its own. t counts from where the film would begin if all its atoms had the density of its middle, and each Å by which that plane is moved into the film adds 11.29/ε m²/F. A negative value only means that the film acts thinner than t. The added oxide thickness is the same quantity in Å of SiO₂. The electrode's imperfect screening is included. A small part of that, the Fermi level's rise within its bands, was worked out from its levels outside the program. Here t counts from 0.89 Å above the electrode's highest atom. Our DFT code's own output counts t from the input's dielectric_boundary, midway between the two sides, and lacks that small part, so it prints another value.", "with_relaxed_ions": {"method": "r²SCAN+rVV10, on 10×7 k-points with 0.15 eV of Gaussian smearing. A charged sheet over the film draws in 3×10¹² electrons per cm², and the values come from a straight line through the potential's change in the film. The ions relax in its field, at 0 K, with the film free along its normal and in shear but clamped in its plane. Constant forces cancel those that the first relaxation left.", "program": "Our DFT code (PAW, 500 eV)", "known_error": "The permittivity was a median of 4% from measurements at room temperature, on 39 crystals, but four of the five measured above 30 came out 18 to 110% too high. The inverse capacitance failed its check, and in trials on about 40 stacks a thicker film, a tighter relaxation or an electrode's finer k-mesh moved it by up to 0.8 m²/F, but for one that then fell into another structure.", "moment_of_the_cell_bohr_magnetons": 6.0, "errors_from_the_lines_bend_and_any_leak_alone": {"permittivity": 0.03, "inverse_capacitance_m2_per_F": 0.07}, "static_permittivity": 7.13, "inverse_interface_capacitance_m2_per_F": -2.5, "added_oxide_thickness_A": -0.9}, "with_frozen_ions": {"method": "r²SCAN+rVV10, on 10×7 k-points with 0.15 eV of Gaussian smearing. A charged sheet over the film draws in 3×10¹² electrons per cm², and the values come from a straight line through the potential's change in the film. The ions are frozen.", "program": "Our DFT code (PAW, 500 eV)", "known_error": "The permittivity was 5% too high on average, against 36 measured crystals. This inverse capacitance wasn't compared with measurements. A k-mesh twice as fine moved it by up to 0.3 m²/F on ten electrodes. VASP repeated it within 0.5 on five of the six stacks that had a value in both codes.", "moment_of_the_cell_bohr_magnetons": 6.0, "errors_from_the_lines_bend_and_any_leak_alone": {"permittivity": 0.02, "inverse_capacitance_m2_per_F": 0.1}, "electronic_permittivity": 4.48, "inverse_interface_capacitance_m2_per_F": -1.7, "added_oxide_thickness_A": -0.6}, "bulk_crystal": {"method": "The dielectric response of the film's bulk crystal in r²SCAN+rVV10, along the film's normal, at 0 K and in a fixed cell", "program": "our DFT code", "known_error": "Against measurements, the electronic value was 5% too high on average (41 crystals). The static one was a median of 5% off (43), but up to 60% too high where a mode is soft, and over three times too high in rutile.", "pressure_at_this_lattice_GPa": -1.2, "static_permittivity": 6.94, "electronic_permittivity": 4.47}, "structure": {"about": "As relaxed above. The first 34 atoms are the film's.", "cell_in_the_plane_A": [[2.553, 0.0], [0.0, 3.611]], "symbols": "B N B N B N B N B N B N B N B N B N B N B N B N B N B N B N B N B N Ni Ni Ni Ni Ni Ni Ni Ni", "positions_A": "2.55 3.36 36.03; 1.28 2.69 36.24; 1.28 1.72 35.03; 2.55 0.85 35.00; 0.00 3.53 33.68; 1.28 2.63 33.69; 1.28 1.74 32.42; 0.00 0.83 32.42; 0.00 3.54 31.14; 1.28 2.64 31.14; 1.28 1.74 29.87; 0.00 0.83 29.87; 0.00 3.54 28.59; 1.28 2.64 28.59; 1.28 1.73 27.32; 0.00 0.83 27.32; 0.00 -0.07 26.04; 1.28 2.64 26.04; 1.28 1.73 24.77; 0.00 0.83 24.77; 0.00 3.54 23.49; 1.28 2.64 23.49; 1.28 1.74 22.22; 0.00 0.83 22.22; 0.00 -0.07 20.94; 1.28 2.64 20.94; 1.28 1.74 19.67; 0.00 0.83 19.67; 0.00 3.54 18.40; 1.28 2.64 18.40; 1.28 1.73 17.11; 2.55 0.84 17.10; 0.00 3.47 15.90; 1.28 2.66 15.86; 2.55 3.26 6.00; 1.28 1.46 7.17; 2.55 3.26 8.34; 1.28 1.46 9.56; 2.55 3.28 10.76; 1.28 1.46 11.95; 2.55 3.27 13.16; 1.28 1.45 14.32"}, "run_times": ["structure search with the learned potential PET-MAD and D3 (42 atoms): 142 s on 16 vCPUs (Intel Xeon).", "r²SCAN+rVV10 relaxation of the stack in our DFT code (42 atoms): 131 s on 16 vCPUs (AMD EPYC).", "r²SCAN+rVV10 gating of the stack with frozen ions in our DFT code (42 atoms): 272 s on 16 vCPUs (AMD EPYC).", "r²SCAN+rVV10 gating of the stack with relaxed ions in our DFT code (42 atoms): 688 s on 16 vCPUs (AMD EPYC).", "r²SCAN+rVV10 dielectric response of the bulk crystal in our DFT code (2 atoms): 13 s on 16 vCPUs (AMD EPYC)."]}